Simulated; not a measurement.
{"formula": "PtAg6Au5", "space_group": "C2/m", "property": "Bader charges", "method": {"name": "r²SCAN, with Bader's analysis of the density", "program": "our DFT code", "known_error": "In our tests on over 100 crystals, our DFT code's and VASP's mean charges of an element differed by 0.01 e in the median, and by about 0.3 e at most, in perchlorates, where our DFT code's match a calculation with all the electrons."}, "notes": ["A Bader charge is not an oxidation state: in a salt it's usually smaller, and in an alloy it also counts how the atoms share the space.", "Our own script averages the atoms' charges, and gives any maximum of the density on a bond between two like atoms of a non-metal or metalloid to those atoms.", "Electrons between the atoms, as in an electride, count as an atom's unless the density has a maximum there.", "The values leave out spin–orbit coupling."], "values": {"mean_charges_e": {"Pt": -0.29, "Ag": 0.18, "Au": -0.16}, "mean_basin_volumes_Å3": {"Pt": 18.5, "Ag": 15.9, "Au": 18.3}}, "structure": {"cell": {"a": 9.68, "b": 8.742, "c": 4.95, "beta": 100.93}, "sites": [["Pt", "2a", 0, 0, 0], ["Ag", "4i", 0.2495, 0, 0.7539], ["Ag", "8j", 0.2486, 0.1653, 0.25], ["Au", "2d", 0, 0.5, 0.5], ["Au", "4g", 0, 0.3304, 0], ["Au", "4h", 0, 0.1646, 0.5]], "relaxed_in": "r²SCAN", "starting_structure": "a calculated one from the Alexandria database"}, "ground_state": {"method": "r²SCAN", "program": "our DFT code", "energy_above_hull_meV_per_atom": 24, "magnetic_order": "none"}, "run_times": {"this_property": ["Our DFT code, r²SCAN single point with Bader charges (12 atoms, 500 k-points): 38 s on 16 vCPUs (Intel Xeon)."]}}